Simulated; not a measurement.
{"formula": "Pd4AlSi", "space_group": "Pnma", "property": "optical response and colour of a metal", "method": {"name": "r²SCAN", "program": "dft", "known_error": "In our tests on 21 metals, its reflectance near 633 nm missed the measured one by 4 percentage points in the median, but by 19 to 28 in copper, TiN and AuAl₂, and in an earlier test by 38 in VN."}, "notes": ["The spectrum is that of independent particles, without local fields or spin–orbit coupling. The free electrons' damping isn't calculated, but taken as 0.1 eV. The transitions between bands are smeared by 0.1 eV, and their lifetimes, which would smooth peaks and dips, are left out.", "A reflectance is a flat surface's at normal incidence, and the colour is that of its mirror reflection in daylight. They and ε are means over polarisations. The film is free-standing and has that mean ε, and the sunlight is AM1.5G. The sphere is far smaller than the wavelength, and a value for a range is a mean over photon energy.", "The lowest plasmon is taken as the first energy at which ε₁ rises through zero with an ε₂ under 2, or under 5 if that zero is sharp. The strongest peak of energy loss can lie far higher. Over 8 eV ε₁ often grazes zero, so the plasmon can be many eV wide, and another zero could have counted. Its energy hasn't been tested against measurement."], "values": {"unscreened_plasma_energy_of_free_electrons_eV": 4.22, "least_unscreened_plasma_energy_over_polarisations_eV": 3.57, "polarisation_of_plasmon_and_onset": "along b", "lowest_plasmon_eV": 16.69, "interband_onset_eV": null, "reflectance_percent": {"450 nm": 49, "550 nm": 54, "633 nm": 53, "650 nm": 53}, "permittivity_at_633_nm": {"ε1": -0.43, "ε2": 19}, "interband_ε2": {"0.5 eV": 83, "0.75 eV": 32, "1 eV": 18, "1.25 eV": 16, "1.5 eV": 19, "2 eV": 19, "3 eV": 11, "5 eV": 6.7}, "plasmonic_quality_−ε1/ε2_at_633_nm": 0.02, "colour_CIELAB": {"L*": 78, "a*": -2, "b*": 4, "C*": 5}, "sunlight_absorbed_by_an_opaque_piece_percent": 42, "daylight_through_a_10_nm_film_percent": 26, "width_of_hyperbolic_range_eV": 0.0, "absorption_of_a_small_sphere_in_water_um2_per_um3": {"400 to 700 nm": 19, "700 to 1350 nm": 7.1}, "mean_interband_ε2_from_800_to_2500_nm": 27}, "structure": {"cell": {"a": 6.669, "b": 3.713, "c": 14.124}, "sites": [["Pd", "4c", 0.0019, 0.25, 0.0747], ["Pd", "4c", 0.0956, 0.25, 0.7764], ["Pd", "4c", 0.1065, 0.25, 0.3434], ["Pd", "4c", 0.1547, 0.25, 0.5675], ["Al", "4c", 0.2623, 0.25, 0.9442], ["Si", "4c", 0.2507, 0.25, 0.189]], "relaxed_in": "r²SCAN", "starting_structure": "a calculated one from the Alexandria database"}, "ground_state": {"method": "r²SCAN", "program": "dft", "energy_above_hull_meV_per_atom": 35, "magnetic_order": "none"}, "notes_on_the_results": {"notes": ["The free electrons' plasma energy is 4.22 eV (4.3 along a, 4.8 along b and 3.6 along c). The plasmon is given for light polarised along b, where the crystal conducts best. That polarisation's ε₁ first rises through zero at 1.28 eV, but with an ε₂ of 15 that is too damped to count as a plasmon. The lowest zero that is sharp, or has little loss, is the plasmon at 16.69 eV.", "For light polarised along b, the ε₂ of the transitions between bands is already over 1 at 0.3 eV, the lowest energy that is looked at, so no onset is given. A clear window, in which it stays under 1 just above the plasmon, is looked for only where the plasmon lies under 5 eV.", "At 633 nm, by axis, ε is 0.10 + 17i along a, −2.1 + 20i along b and 0.69 + 20i along c. Depending on the polarisation, it reflects 51% along a, 56% along b and 53% along c, a contrast of 5 points.", "The absorption of a small sphere of it in water has no strong, clear peak between 0.5 and 5 eV, but rises to 62 μm² per μm³ by 5 eV. The sphere's plasmon needs ε₁ near −3.5 and a small ε₂.", "From 4.45 eV to 5.44 eV, ε₁ is negative for one polarisation and positive for another, and that is the widest of several such stretches. But to count as hyperbolic it has to be larger in size than ε₂ in both, and no such range is 0.05 eV wide. Within that stretch it comes nearest at 5.12 eV, where ε is −0.61 + 6.7i along a, 0.80 + 6.7i along b and −0.07 + 6.5i along c."]}, "run_times": {"this_property": ["r²SCAN single point with independent-particle optics (24 atoms, 180 k-points, 90-point k-mesh for the optics, 347 bands, k·p interpolation between the k-points): 3.0 min on 16 vCPUs (Intel Xeon)."]}}